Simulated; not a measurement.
{"formula": "Sc4Bi2SbAs", "space_group": "P2/m", "property": "relaxed structure and formation energy", "method": {"name": "r²SCAN+rVV10", "program": "dft"}, "notes": ["A learned potential took the relaxation's first steps, and DFT finished it. No distortion of lower symmetry was looked for, except any that an order of spins or orbitals brings, so the crystal may be unstable against one.", "The values with spin–orbit coupling rest on a further run, with no atom moved. All the others leave it out.", "The hull is built from a list of measured and predicted phases of these elements, in the same method. Most of those were relaxed by a learned potential and then loosely by DFT, which in a few left the potential's cell as it was.", "In our tests the cohesive energies of 22 transition metals missed by 0.4 eV per atom on average, and a compound carries its elements' errors in proportion.", "Without spin–orbit coupling, which lowers free atoms of Tl, Pb, Bi and Po, the cohesive energy is too high.", "The states at the Fermi level are averaged over about 0.1 eV.", "A label such as Sc1 counts that element's sites, in the structure's order.", "Our list of phases has no other structure of this formula, so none was compared."], "values": {"formation_energy_eV_per_atom": -1.087, "energy_above_hull_meV_per_atom": 32, "cohesive_energy_eV_per_atom": 4.56, "band_gap_eV": 0.0, "states_at_fermi_level_per_eV_per_atom": 0.16, "unenhanced_sommerfeld_coefficient_mJ_per_K2_per_mol_of_atoms": 0.37, "density_g_per_cm3": 6.69, "volume_Å3_per_atom": 24.66, "magnetic_order": "none", "formation_energy_with_spin_orbit_eV_per_atom": -1.08, "band_gap_with_spin_orbit_eV": 0.0, "states_at_fermi_level_with_spin_orbit_per_eV_per_atom": 0.17, "dimensions_of_bonding": 3, "is_polar": false, "nearest_neighbours_Å": {"Sc–As": 2.79, "Sc–Sb": 2.89, "Sc–Bi": 2.94}, "neighbours": {"Sc1": "1 As at 2.79 Å, 2 Sb at 2.89 Å and 3 Bi (2 at 2.94 and 1 at 3.03 Å)", "Sc2": "2 As at 2.80 Å, 1 Sb at 2.89 Å and 3 Bi (1 at 2.94 and 2 at 3.02 Å)", "Bi1": "6 Sc (4 at 3.02 and 2 at 3.03 Å) [octahedron, angles 85 to 95°]", "Bi2": "6 Sc at 2.94 Å [octahedron, angles 85 to 95°]", "Sb": "6 Sc at 2.89 Å [octahedron, angles 86 to 94°]", "As": "6 Sc (2 at 2.79 and 4 at 2.80 Å) [AsSc₆ octahedron, angles 86 to 94°]"}, "shortest_distances_of_other_pairs_Å": {"Sc–Sc": 3.83}, "lowest_mixture_of_other_formulas": [{"formula": "Sc2BiSb", "space_group": "P6_3/mmc", "share_of_atoms": 0.5, "formation_energy_eV_per_atom": -1.001, "structure_is_by_analogy": true}, {"formula": "ScAs", "space_group": "Fm-3m", "share_of_atoms": 0.25, "formation_energy_eV_per_atom": -1.612, "structure_is_from": "the Materials Project"}, {"formula": "ScBi", "space_group": "P6_3/mmc", "share_of_atoms": 0.25, "formation_energy_eV_per_atom": -0.864, "structure_is_from": "our own calculations"}], "energy_above_that_mixture_meV_per_atom": 32}, "structure": {"cell": {"a": 7.12, "b": 4.097, "c": 7.163, "beta": 109.25}, "sites": [["Sc", "2m", 0.2559, 0, 0.7356], ["Sc", "2n", 0.2664, 0.5, 0.2704], ["Bi", "1a", 0, 0, 0], ["Bi", "1e", 0.5, 0.5, 0], ["Sb", "1f", 0, 0.5, 0.5], ["As", "1g", 0.5, 0, 0.5]], "relaxed_in": "r²SCAN+rVV10", "before_relaxation": {"source": "a calculated one from the Alexandria database", "space_group": "P2/m", "cell": {"a": 7.171, "b": 4.108, "c": 7.226, "beta": 109.05}, "sites": [["Sc", "2m", 0.2558, 0, 0.734], ["Sc", "2n", 0.2681, 0.5, 0.2728], ["Bi", "1a", 0, 0, 0], ["Bi", "1e", 0.5, 0.5, 0], ["Sb", "1f", 0, 0.5, 0.5], ["As", "1g", 0.5, 0, 0.5]]}}, "notes_on_the_results": {"notes": ["The formation energy is relative to hcp Sc (ferromagnetic in r²SCAN+rVV10, unlike the real metal; the moments lower that metal by about 40 meV per Sc atom), rhombohedral Bi, rhombohedral Sb and grey As.", "No lower state came from starting with parallel spins.", "Its electrons could fill whole bands, but these overlap the next by at least 1.31 eV."], "on_the_method": {"known_error": "On compounds with a large volume per atom in our tests, it missed measured formation enthalpies by 0.06 eV per atom and volumes by 1.7% on average. Its competing phases and elements may have used any of our builds. Put on one zero, their energies agreed within 0.13 meV per atom in nine of ten, but about one magnetic run in fifty ended in another state."}}, "run_times": {"relaxation_and_ground_state": ["The learned potential PET-MAD, first guess at the structure, which DFT may not use (8 atoms): 14 s on 4 vCPUs (AMD EPYC).", "r²SCAN+rVV10 single point, 2 runs (8 atoms): 13 s (168 k-points, light settings) and 21 s (54 k-points, spin-polarised) on 4 vCPUs (AMD EPYC).", "r²SCAN+rVV10 single point, 3 runs (8 atoms): from 5 s to 10 s (both of those: 168 k-points, spin-polarised, light settings) on 16 vCPUs (AMD EPYC), summing to 23 s.", "r²SCAN+rVV10 relaxation (8 atoms, 200 k-points, 5 steps): 12 s on 16 vCPUs (AMD EPYC).", "r²SCAN+rVV10 single point with band energies (8 atoms, 240 k-points, bands at 324 k-points): 15 s on 16 vCPUs (AMD EPYC).", "r²SCAN+rVV10 single point with density of states (8 atoms, 96 k-points, 768-point k-mesh for the density of states): 9 s on 16 vCPUs (AMD EPYC).", "r²SCAN+rVV10+SOC single point with density of states (8 atoms, 96 k-points, 768-point k-mesh for the density of states): 36 s on 16 vCPUs (AMD EPYC).", "Together these used 29 vCPU-minutes."]}}